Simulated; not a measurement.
{"property": "hyperfine couplings of a paramagnetic defect, as ESR and ENDOR would see them", "host": "wurtzite AlN", "formula": "AlN", "defect": "Ca on a site of Al next to S on a site of N", "symbol": "Ca_Al–S_N", "charge": 1, "spin_S": "1/2", "method": "Every coupling is calculated by DFT, and not measured, in the plane-wave PAW program VASP 6.6.1 (a patched build), with the tensors as in Szász, Hornos, Marsman and Gali (Phys. Rev. B 88, 075202). Each is under its method's name: the screened hybrid HSE06; DD-PBE0, an unscreened hybrid with a share of 1/ε∞ = 0.236 of exact exchange (with ε∞ from r²SCAN in our DFT code); the meta-GGA r²SCAN; or the GGA PBEsol. With less exact exchange a trapped carrier tends to spread further. The cell has 160 sites, on r²SCAN's lattice from our DFT code, with the Γ point alone, a cutoff of 400 eV and the PAW files Al_GW, Ca_sv_GW, N and S_GW. The starting structure and the spin came from an earlier search over sites, shapes and spins, in r²SCAN and HSE06 in our DFT code. HSE06 relaxed it at that spin, aiming at forces under 0.05 eV/Å. Each method was then made self-consistent at that one structure and spin, from HSE06's orbitals. To show the one k-point's error, which is probably smaller in the hybrids, PBEsol was also run on a 2×2×2 Monkhorst–Pack mesh. The contact term includes VASP's perturbative term for the core's polarisation at N, which VASP finds with a GGA's potential in every method. It leaves out the frozen core's polarisation at Al, Ca and S. The calculation is scalar-relativistic, with no spin–orbit coupling, and so has no g shift and no orbital term. It has no vibrations either. Nuclear spins, moments and abundances are from EasySpin's table, after Stone (IAEA INDC(NDS)-0658 and 0650).", "lab_check": "For nuclei other than transition-metal guests' own, the method passed its check against 73 measured couplings of 45 centres: HSE06's median error in a coupling's size was 7%, with 65 within 30%. DD-PBE0's was 7%, r²SCAN's 10% and PBEsol's 19%. HSE06's median error in 16 measured quadrupole couplings' sizes was 8%, and 58 of 71 centres had the point group of their source's model. Signs weren't checked, and many of the measured values were read from abstracts or from others' tables. Another 8 measured centres have no finished calculation.", "known_error": "In tests in HSE06 on a few centres, the largest coupling of the atom with the most spin changed by up to 7% in a cell twice as large (5 centres, in SiC, AlN, Si₃N₄ and HfO₂), by up to 3% with a higher cutoff and finer grids (9 centres), and by under 1% when relaxed further (10). In the first two of those tests, weaker couplings changed by up to 11% and 6%. All of those were at the Γ point. For five more centres in smaller cells of InGaZnO₄, In₂O₃ and ZnO, three of them at a mean-value point, the higher cutoff and finer grids changed none by over 4%. In narrower gaps the spin reaches further, and the errors are larger: for Se⁺ in Si, in PBEsol, 512 sites on a mesh changed the nearest Si's coupling by about 20%, and a weaker one by over a factor of two. Each PAW file was tested on a few small radicals or free ions, against all-electron X2C in PySCF in the same functional, with the coupling's operator by our own code. Each isotope below has VASP's error in a for the worst test with s-like spin, and for the worst with pure p or d spin, whose a comes from polarisation alone, where there was such a test. Those errors are percentages of the all-electron HSE06 value, and a positive one lies on the side away from zero. With p or d spin, much of r²SCAN's and PBEsol's difference from HSE06 in a is this error in the core's treatment, so b and the atoms' spins compare the functionals more fairly. The field gradients weren't tested in that way. Quadrupole couplings of B, Zn, Ga, Ge and In may be somewhat off. Searching 61 defects again, with three times the random moves, found a lower state at 7 of their 183 stable charges (4%).", "definitions": "Couplings are for H = S·A·I, with the state's whole spin S, and include the sign of the isotope's magnetic moment. The isotropic part a is the contact term. The axial part b is half of the dipolar principal value of largest size, so an axial tensor has a + 2b along its axis and a − b across it. At g = 2, 28.0 MHz splits a line by 1 mT. Vzz is the electric field gradient's principal value of largest size, and η is |Vxx − Vyy|/|Vzz|. In the methods other than HSE06, b and Vzz are from the principal values whose axes lie nearest to HSE06's. An atom's spin is the net spin, in electrons, of all the space that is nearer to it than to any other atom, so a vacancy's is shared among its neighbours. The parts by angular momentum are those within its PAW sphere, which misses much of a diffuse orbital and can take in some of a neighbour's. Places are in Å from the defect's middle. They and the axes are in the Cartesian frame of the primitive cell below. A small v is a vacancy.", "notes": ["The quadrupole coupling of Al may be somewhat too small, through its PAW file."], "structure_in_HSE06": {"in_words": "One Ca lies 0.53 Å from a 4-fold site of Al, with 4 N at 2.16 to 2.47 Å and 1 S at 2.47 Å. One S lies on a 4-fold site of N, with 3 Al at 2.18 to 2.19 Å and 1 Ca at 2.47 Å. Those two atoms are 2.47 Å apart.", "atoms_as_element_x_y_z_spin": ["Ca 0.04 -0.02 -1.24 0.05", "S -0.04 0.02 1.24 0.00", "N -1.86 -1.02 -1.42 0.02", "N -0.05 2.13 -1.42 0.02", "N 1.91 -1.11 -1.47 0.74", "Al 1.76 -1.03 1.90 0.00", "Al -1.85 -1.02 1.87 0.00", "Al -0.05 2.12 1.88 0.00", "N -0.03 0.02 -3.70 0.01"]}, "spin_on_all_atoms_by_element": {"HSE06": {"Al": -0.01, "Ca": 0.05, "N": 0.96, "S": 0.0}, "DD-PBE0": {"Al": -0.01, "Ca": 0.05, "N": 0.96, "S": 0.0}, "r²SCAN": {"Al": -0.01, "Ca": 0.04, "N": 0.96, "S": 0.0}, "PBEsol": {"Al": 0.02, "Ca": 0.04, "N": 0.94, "S": 0.0}, "PBEsol on the mesh": {"Al": 0.02, "Ca": 0.04, "N": 0.94, "S": 0.0}}, "isotopes": {"⁴³Ca": {"I": "7/2", "γ/2π_MHz/T": -2.869, "Q_barn": -0.0408, "natural_abundance_percent": 0.135, "tests_on_radicals": {"with s-like spin": {"all_electron_a_in_HSE06_MHz": -299, "VASP's_error_percent": {"HSE06": 2, "r²SCAN": 3, "PBEsol": 3}}, "VASP's_error_in_b_in_HSE06_percent": -3}}, "³³S": {"I": "3/2", "γ/2π_MHz/T": 3.272, "Q_barn": -0.0678, "natural_abundance_percent": 0.76, "tests_on_radicals": {"with s-like spin": {"all_electron_a_in_HSE06_MHz": 230, "VASP's_error_percent": {"HSE06": 1, "r²SCAN": -3, "PBEsol": 3}}, "with pure p spin": {"all_electron_a_in_HSE06_MHz": 34.3, "VASP's_error_percent": {"HSE06": -1, "r²SCAN": -18, "PBEsol": 18}}, "VASP's_error_in_b_in_HSE06_percent": 0}}, "¹⁴N": {"I": "1", "γ/2π_MHz/T": 3.078, "Q_barn": 0.02044, "natural_abundance_percent": 99.632, "tests_on_radicals": {"with s-like spin": {"all_electron_a_in_HSE06_MHz": 127, "VASP's_error_percent": {"HSE06": 2, "r²SCAN": 13, "PBEsol": 5}}, "with pure p spin": {"all_electron_a_in_HSE06_MHz": 26.2, "VASP's_error_percent": {"HSE06": 6, "r²SCAN": 67, "PBEsol": 22}}, "VASP's_error_in_b_in_HSE06_percent": 3}}, "²⁷Al": {"I": "5/2", "γ/2π_MHz/T": 11.103, "Q_barn": 0.1466, "natural_abundance_percent": 100.0, "tests_on_radicals": {"with s-like spin": {"all_electron_a_in_HSE06_MHz": 640, "VASP's_error_percent": {"HSE06": -1, "r²SCAN": -5, "PBEsol": 0}}, "with pure p spin": {"all_electron_a_in_HSE06_MHz": -118, "VASP's_error_percent": {"HSE06": 4, "r²SCAN": 11, "PBEsol": -4}}, "VASP's_error_in_b_in_HSE06_percent": 0}}}, "about_the_shells": "No symmetry was imposed on the runs. The approximate point group has those of the crystal's operations that keep the nearby atoms within 0.07 Å (0.2 Å in a flexible network, if its bonds match), and the main spins and their couplings within 15%, in HSE06 or on a mesh if one was run. Spins and tensors are averaged over it, since the supercell and its k-point often have less symmetry than the defect. Where they split like nuclei by more than that, the group found is too low. A shell is the nuclei of one element that lie about as far from the defect's middle and whose principal values match within about 5% of the largest, by symmetry or by chance. Its values are their mean, and its place, neighbours and axis are those of one of them. Only the defect's own atoms, those with the most spin and the most strongly coupled are given, and none that lies nearly as close to the defect's image in the next cell. The values are for one frozen structure, whose spin can be gathered on fewer atoms than ESR finds. A real centre that hops or tunnels between like distortions shows their average, and one on another of the host's sites may differ.", "approximate_point_group": "Cs", "shells": [{"nucleus": "⁴³Ca", "count": 1, "role": "the defect's own", "place_Å": "0.04 -0.02 -1.24", "from_the_nearest_atom_with_the_most_spin_Å": 2.18, "neighbours": "4 N at 2.16 to 2.47 Å and 1 S at 2.47 Å", "spin_on_each_atom": {"HSE06": 0.046, "DD-PBE0": 0.046, "r²SCAN": 0.044, "PBEsol": 0.045, "PBEsol on the mesh": 0.045}, "spin_in_its_sphere_in_HSE06": {"s": 0.002, "p": 0.016, "d": 0.029}, "isotropic_a_MHz": {"HSE06": -12.7, "PBEsol": 4.11, "PBEsol on the mesh": 1.04}, "axial_b_MHz": {"HSE06": -9.56, "DD-PBE0": -9.58, "r²SCAN": -9.86, "PBEsol": -9.89, "PBEsol on the mesh": -9.16}, "principal_values_in_HSE06_MHz": [-31.8, -3.33, -2.98], "axis_of_b_in_HSE06": "0.87 -0.50 -0.04", "quadrupole_coupling_eQVzz/h_MHz": {"HSE06": 3.53, "DD-PBE0": 3.54, "r²SCAN": 3.28, "PBEsol": 3.38, "PBEsol on the mesh": 3.11}, "η_in_HSE06": 0.65}, {"nucleus": "³³S", "count": 1, "role": "the defect's own", "place_Å": "-0.04 0.02 1.24", "from_the_nearest_atom_with_the_most_spin_Å": 3.52, "neighbours": "3 Al at 2.18 to 2.19 Å and 1 Ca at 2.47 Å", "spin_on_each_atom": {"HSE06": 0.002, "DD-PBE0": 0.002, "r²SCAN": 0.002, "PBEsol": 0.002, "PBEsol on the mesh": 0.002}, "spin_in_its_sphere_in_HSE06": {"p": 0.002}, "isotropic_a_MHz": {"HSE06": -0.43, "DD-PBE0": -0.47, "r²SCAN": -0.64, "PBEsol": -0.71, "PBEsol on the mesh": -0.57}, "axial_b_MHz": {"HSE06": 0.41, "DD-PBE0": 0.41, "r²SCAN": 0.35, "PBEsol": 0.35, "PBEsol on the mesh": 0.31}, "principal_values_in_HSE06_MHz": [-0.84, -0.84, 0.39], "axis_of_b_in_HSE06": "0.66 -0.38 -0.65", "quadrupole_coupling_eQVzz/h_MHz": {"HSE06": 7.52, "DD-PBE0": 7.53, "r²SCAN": 7.51, "PBEsol": 7.33, "PBEsol on the mesh": 7.48}, "η_in_HSE06": 0.09}, {"nucleus": "¹⁴N", "count": 1, "role": "the one with the most spin in HSE06", "place_Å": "1.91 -1.11 -1.47", "neighbours": "3 Al at 1.89 to 1.97 Å and 1 Ca at 2.18 Å", "spin_on_each_atom": {"HSE06": 0.741, "DD-PBE0": 0.737, "r²SCAN": 0.662, "PBEsol": 0.518, "PBEsol on the mesh": 0.52}, "spin_in_its_sphere_in_HSE06": {"s": 0.018, "p": 0.489}, "isotropic_a_MHz": {"HSE06": 24.8, "DD-PBE0": 24.2, "r²SCAN": 41.6, "PBEsol": 15.2, "PBEsol on the mesh": 15.1}, "core's_part_of_a_in_HSE06_MHz": -35.3, "axial_b_MHz": {"HSE06": 35.4, "DD-PBE0": 35.3, "r²SCAN": 32.4, "PBEsol": 24.5, "PBEsol on the mesh": 24.4}, "principal_values_in_HSE06_MHz": [95.6, -10.6, -10.5], "axis_of_b_in_HSE06": "0.83 -0.48 -0.29", "quadrupole_coupling_eQVzz/h_MHz": {"HSE06": 4.82, "DD-PBE0": 4.8, "r²SCAN": 4.13, "PBEsol": 2.84, "PBEsol on the mesh": 2.84}, "η_in_HSE06": 0.08}, {"nucleus": "²⁷Al", "count": 2, "place_Å": "1.55 -2.81 -0.70", "from_the_nearest_atom_with_the_most_spin_Å": 1.9, "neighbours": "4 N at 1.86 to 1.90 Å", "spin_on_each_atom": {"HSE06": -0.005, "DD-PBE0": -0.005, "r²SCAN": -0.006, "PBEsol": -0.001, "PBEsol on the mesh": -0.001}, "spin_in_its_sphere_in_HSE06": {"s": -0.003, "p": -0.006, "d": 0.003}, "isotropic_a_MHz": {"HSE06": -28.0, "DD-PBE0": -27.8, "r²SCAN": -25.6, "PBEsol": -18.5, "PBEsol on the mesh": -18.6}, "axial_b_MHz": {"HSE06": 0.78, "DD-PBE0": 0.78, "r²SCAN": 0.5, "PBEsol": 0.44, "PBEsol on the mesh": 0.46}, "principal_values_in_HSE06_MHz": [-29.2, -28.4, -26.4], "axis_of_b_in_HSE06": "0.23 0.87 -0.43", "quadrupole_coupling_eQVzz/h_MHz": {"HSE06": 5.76, "DD-PBE0": 5.74, "r²SCAN": 5.0, "PBEsol": 4.42, "PBEsol on the mesh": 4.39}, "η_in_HSE06": 0.97}, {"nucleus": "²⁷Al", "count": 1, "place_Å": "1.60 -0.93 -3.41", "from_the_nearest_atom_with_the_most_spin_Å": 1.97, "neighbours": "4 N at 1.85 to 1.97 Å", "spin_on_each_atom": {"HSE06": -0.002, "DD-PBE0": -0.002, "r²SCAN": -0.003, "PBEsol": 0.001, "PBEsol on the mesh": 0.001}, "spin_in_its_sphere_in_HSE06": {"s": -0.002, "p": -0.005, "d": 0.003}, "isotropic_a_MHz": {"HSE06": -18.0, "DD-PBE0": -17.8, "r²SCAN": -16.9, "PBEsol": -11.9, "PBEsol on the mesh": -11.9}, "axial_b_MHz": {"HSE06": 0.8, "DD-PBE0": 0.79, "r²SCAN": 0.56, "PBEsol": 0.51, "PBEsol on the mesh": 0.53}, "principal_values_in_HSE06_MHz": [-19.2, -18.4, -16.4], "axis_of_b_in_HSE06": "0.40 -0.23 0.89", "quadrupole_coupling_eQVzz/h_MHz": {"HSE06": 11.0, "DD-PBE0": 11.0, "r²SCAN": 10.1, "PBEsol": 9.33, "PBEsol on the mesh": 9.32}, "η_in_HSE06": 0.64}, {"nucleus": "¹⁴N", "count": 2, "place_Å": "3.10 -3.62 -1.32", "from_the_nearest_atom_with_the_most_spin_Å": 2.78, "neighbours": "4 Al at 1.86 to 1.91 Å", "spin_on_each_atom": {"HSE06": 0.059, "DD-PBE0": 0.059, "r²SCAN": 0.064, "PBEsol": 0.068, "PBEsol on the mesh": 0.066}, "spin_in_its_sphere_in_HSE06": {"s": 0.003, "p": 0.045}, "isotropic_a_MHz": {"HSE06": 3.95, "DD-PBE0": 3.84, "r²SCAN": 4.95, "PBEsol": 2.22, "PBEsol on the mesh": 2.34}, "core's_part_of_a_in_HSE06_MHz": -3.28, "axial_b_MHz": {"HSE06": 3.44, "DD-PBE0": 3.46, "r²SCAN": 3.68, "PBEsol": 3.65, "PBEsol on the mesh": 3.53}, "principal_values_in_HSE06_MHz": [10.8, 0.52, 0.51], "axis_of_b_in_HSE06": "-0.43 0.90 -0.06", "quadrupole_coupling_eQVzz/h_MHz": {"HSE06": 0.07, "DD-PBE0": 0.07, "r²SCAN": 0.06, "PBEsol": 0.06, "PBEsol on the mesh": 0.02}}, {"nucleus": "²⁷Al", "count": 2, "place_Å": "3.08 -5.40 -0.71", "from_the_nearest_atom_with_the_most_spin_Å": 4.51, "neighbours": "4 N at 1.87 to 1.90 Å", "spin_on_each_atom": {"HSE06": 0.005, "DD-PBE0": 0.005, "r²SCAN": 0.005, "PBEsol": 0.005, "PBEsol on the mesh": 0.006}, "spin_in_its_sphere_in_HSE06": {"p": 0.004, "d": 0.002}, "isotropic_a_MHz": {"HSE06": 1.85, "DD-PBE0": 2.03, "r²SCAN": 1.52, "PBEsol": -0.09, "PBEsol on the mesh": 1.48}, "axial_b_MHz": {"HSE06": 1.71, "DD-PBE0": 1.73, "r²SCAN": 1.79, "PBEsol": 1.84, "PBEsol on the mesh": 1.79}, "principal_values_in_HSE06_MHz": [5.28, 0.17, 0.12], "axis_of_b_in_HSE06": "-0.04 0.95 -0.31", "quadrupole_coupling_eQVzz/h_MHz": {"HSE06": -3.07, "DD-PBE0": -3.08, "r²SCAN": -2.91, "PBEsol": -2.77, "PBEsol on the mesh": -2.72}, "η_in_HSE06": 0.54}, {"nucleus": "¹⁴N", "count": 2, "place_Å": "-1.86 -1.02 -1.42", "from_the_nearest_atom_with_the_most_spin_Å": 3.78, "neighbours": "3 Al at 1.83 to 1.85 Å and 1 Ca at 2.16 Å", "spin_on_each_atom": {"HSE06": 0.022, "DD-PBE0": 0.022, "r²SCAN": 0.044, "PBEsol": 0.077, "PBEsol on the mesh": 0.077}, "spin_in_its_sphere_in_HSE06": {"p": 0.015}, "isotropic_a_MHz": {"HSE06": 0.7, "DD-PBE0": 0.68, "r²SCAN": 2.03, "PBEsol": 1.29, "PBEsol on the mesh": 1.34}, "core's_part_of_a_in_HSE06_MHz": -1.15, "axial_b_MHz": {"HSE06": 1.16, "DD-PBE0": 1.18, "r²SCAN": 2.23, "PBEsol": 3.64, "PBEsol on the mesh": 3.5}, "principal_values_in_HSE06_MHz": [3.01, -0.54, -0.37], "axis_of_b_in_HSE06": "0.74 0.64 0.21", "quadrupole_coupling_eQVzz/h_MHz": {"HSE06": -1.16, "DD-PBE0": -1.16, "r²SCAN": -0.97, "PBEsol": -0.68, "PBEsol on the mesh": -0.69}, "η_in_HSE06": 0.27}], "agreement_between_methods": {"about": "Each is against HSE06. The overlap is 1 − Σ|s − s′|/Σ(|s| + |s′|) over all atoms, and is 1 where their spins are the same. The counts and the mean are over the shells above that have a principal value of 5 MHz or more in HSE06, and the mean is of the changes' sizes, in the principal value whose axis lies nearest to that of HSE06's largest. DD-PBE0 has nearly HSE06's share of exact exchange in this host, so their agreement is little test.", "DD-PBE0": {"overlap_of_the_atoms'_spins": 1.0, "shells_with_the_same_sign_of_a": "6 of 6", "same_strongest_shell": true, "mean_change_in_the_largest_principal_value_percent": 1}, "r²SCAN": {"overlap_of_the_atoms'_spins": 0.92, "shells_with_the_same_sign_of_a": "6 of 6", "same_strongest_shell": true, "mean_change_in_the_largest_principal_value_percent": 11}, "PBEsol": {"overlap_of_the_atoms'_spins": 0.78, "shells_with_the_same_sign_of_a": "4 of 6", "same_strongest_shell": true, "mean_change_in_the_largest_principal_value_percent": 33}}, "host_crystal": {"space_group": "P6_3mc", "primitive_cell_Å": ["3.1071 0.0000 0.0000", "-1.5536 2.6908 0.0000", "0.0000 0.0000 4.9789"], "supercell_matrix": [[-4, 0, 0], [1, -2, 2], [2, 5, 0]], "nearest_image_Å": 12.4}, "run_times": ["a rough start in PBEsol or PBEsol+U, an HSE06 relaxation, and the couplings in HSE06 and then in the three other methods, and in PBEsol on a mesh, in VASP (160 atoms): 2,313 s on 16 vCPUs (Intel Xeon)."]}